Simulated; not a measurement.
{"formula": "BaLa2S4", "space_group": "I-42d", "property": "effective masses", "method": {"name": "r²SCAN+rVV10 without spin–orbit coupling or phonons, as the bare bands' conductivity masses, averaged over each edge's carriers at 300 K", "program": "The DFT code and BoltzTraP2 26.3.1", "known_error": "In our tests against HSE06 with spin–orbit coupling, r²SCAN's mean masses were 8% off for the electrons of 12 semiconductors and 13% off for the holes of nine, which were mostly too light."}, "notes": ["A carrier's mass is the harmonic mean over directions.", "The distance to the next band is the least at one k-point, among the states within 0.1 eV of the edge.", "Spin–orbit coupling splits a degenerate valence top, and can make the holes' density-of-states mass lighter.", "Coordinates of k are in the reciprocal axes of the conventional cell.", "The remaining notes are on the crystal's structure and ground state.", "The gap in r²SCAN+rVV10 is typically 20 to 30% too narrow, by our tests."], "values": {"electron_mass_mₑ": 0.75, "electron_masses_by_direction_mₑ": {"in the ab plane": 0.68, "along c": 0.96}, "electron_density_of_states_mass_mₑ": 0.77, "effective_density_of_conduction_states_at_300_K_per_cm3": 1.7e+19, "conduction_bottom_at": "Γ", "distance_to_the_next_conduction_band_eV": 0.02, "hole_mass_mₑ": 1.2, "hole_masses_by_direction_mₑ": {"in the ab plane": 0.87, "along c": 4.6}, "hole_density_of_states_mass_mₑ": 2.8, "effective_density_of_valence_states_at_300_K_per_cm3": 1.2e+20, "valence_top_at": "zone-boundary point k = (1, 0, 0)", "distance_to_the_next_valence_band_eV": 0.0}, "structure": {"cell": {"a": 8.939, "c": 8.878}, "sites": [["Ba", "4a", 0, 0, 0], ["La", "8d", 0.3734, 0.25, 0.125], ["S", "16e", 0.0774, 0.1692, 0.3119]], "relaxed_in": "r²SCAN+rVV10", "starting_structure": "a calculated one from the Materials Project"}, "ground_state": {"method": "r²SCAN+rVV10", "program": "dft", "energy_above_hull_meV_per_atom": 0, "magnetic_order": "none"}, "notes_on_the_results": {"notes": ["Two bands meet at the valence top, to within 5 meV."]}, "run_times": {"this_property": ["r²SCAN+rVV10 single point with band energies (14 atoms, 3×3×3 k-mesh, bands at 27 k-points): 23 s on 4 vCPUs (AMD EPYC).", "r²SCAN+rVV10 single point with band energies, 5 runs (14 atoms, 3×3×3 k-mesh): from 29 s (bands at 145 k-points) to 41 s (bands at 320 k-points) on 16 vCPUs (AMD EPYC), summing to 2.9 min.", "BoltzTraP2, band interpolation and Boltzmann transport (14 atoms, 9 bands, 540 irreducible k-points): 14 s on 4 vCPUs (AMD EPYC).", "Together these used 49 vCPU-minutes."]}}